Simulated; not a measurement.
{"formula": "RbPuF6", "space_group": "R-3", "property": "relaxed structure and formation energy", "method": {"name": "r²SCAN+U (U = 1 eV on Pu)", "program": "dft", "known_error": "On 18 oxides and halides of Np and Pu in our tests, each left out of the fit of its elements' energies, it missed measured formation enthalpies by 0.04 eV per atom on average, but, partly against estimated enthalpies, it put some halides 0.05 to 0.27 too low."}, "notes": ["A learned potential took the relaxation's first steps, and DFT finished it. No distortion of lower symmetry was looked for, except any that an order of spins or orbitals brings, so the crystal may be unstable against one.", "The values with spin–orbit coupling rest on a further run, with no atom moved and the spins started along c. All the others leave it out.", "The hull is built from a list of measured and predicted phases of these elements, in the same method. Most of those were relaxed by a learned potential and then loosely by DFT, which in a few left the potential's cell as it was.", "The energies of the metals with a U, and of O₂, F₂ and Cl₂, each have a shift that is fitted to measured formation enthalpies.", "The density takes Pu's mass number as 244.", "The formation energy is relative to bcc Rb, Pu's fitted energy and F₂'s fitted energy.", "Our list of phases has no other structure of this formula, so none was compared.", "The moments on plutonium are the spins alone, without the orbital moment, which opposes the spin and is usually as large or larger. The real moments on plutonium, and their order, may be quite different, or they may vanish.", "Plutonium has no stable isotope, so this crystal is radioactive.", "The formation energy isn't corrected for spin–orbit coupling.", "In our tests on NpO₂ and PuO₂, the gap in r²SCAN+U was 0.9 to 1.4 eV too narrow (against the measured gaps in McCleskey et al., J. Appl. Phys. 113, 013515, 2013).", "r²SCAN+U can choose the wrong magnetic order, or give one to a crystal that really has none."], "caution": "Some of these results are doubtful; see the notes after them.", "values": {"formation_energy_eV_per_atom": -3.368, "energy_above_hull_meV_per_atom": 0, "band_gap_eV": 2.33, "gap_is_direct": false, "least_direct_gap_eV": 2.34, "density_g_per_cm3": 5.41, "volume_Å3_per_atom": 17.03, "magnetic_order": "ferromagnetic", "kind_of_order_is_decided_in_this_method": false, "net_moment_μB_per_formula_unit": 3.0, "band_gap_with_spin_orbit_eV": 2.28, "dimensions_of_bonding": 3, "is_polar": false, "nearest_neighbours_Å": {"Pu–F": 2.06, "Rb–F": 2.95}, "neighbours": {"Rb": "12 F (6 at 2.95 and 6 at 3.16 Å) [RbF₁₂ cuboctahedron]", "Pu": "6 F at 2.06 Å [PuF₆ octahedron, angles 87 to 93°]", "F": "1 Pu at 2.06 Å and 2 Rb at 2.95 and 3.16 Å"}, "shortest_distances_of_other_pairs_Å": {"Rb–Pu": 3.95}, "lowest_mixture_of_other_formulas": [{"formula": "RbPu2F11", "space_group": "Ibam", "share_of_atoms": 0.583, "formation_energy_eV_per_atom": -3.331, "structure_is_from": "Alexandria"}, {"formula": "Rb2PuF7", "space_group": "C2/c", "share_of_atoms": 0.417, "formation_energy_eV_per_atom": -3.313, "structure_is_from": "Alexandria"}], "energy_above_that_mixture_meV_per_atom": -45}, "structure": {"cell": {"a": 7.728, "c": 7.903}, "sites": [["Rb", "3a", 0, 0, 0], ["Pu", "3b", 0, 0, 0.5], ["F", "18f", 0.0512, 0.2332, 0.6586]], "relaxed_in": "r²SCAN+U (U = 1 eV on Pu)", "before_relaxation": {"source": "a calculated one from the Alexandria database", "space_group": "R-3", "cell": {"a": 7.941, "c": 8.132}, "sites": [["Rb", "3a", 0, 0, 0], ["Pu", "3b", 0, 0, 0.5], ["F", "18f", 0.0622, 0.2323, 0.6534]]}}, "notes_on_the_results": {"notes": ["The lowest orders that were compared lie within 1 meV per magnetic atom of each other, so in this method the crystal would order only below about 10 K, if at all, unless other pairs of spins couple more strongly.", "The relaxed crystal is itself among the listed phases, one from Alexandria.", "The magnetic order is undecided, since the lowest states are too close to rank with confidence.", "The gap depends on the order: in r²SCAN+U and on the same k-points, another state, with opposed spins and no net moment, has a gap that is 0.06 eV wider.", "Occupations of the f shells' natural orbitals, out of 1 for each spin, with U = 1 eV on Pu: Pu, majority 0.98 × 3, 0.26 × 3, 0.00 and minority 0.19 × 2, 0.18, 0.07 × 2, 0.06, 0.00. These 5f orbitals are found without spin–orbit coupling, which would mix them, so the real states are combinations of them.", "The electrons with a U may settle in several states, and this is the lowest that a search found in this cell.", "The band gap is indirect, from the zone-boundary point k = (0.5, 0, 0.5) to the zone-boundary point k = (0, 1, 0.5). Both edges of the gap belong to the majority spin. The least direct gap within one spin lies at the zone-boundary point k = (0.5, 0, 0.5). Here k is in the reciprocal axes of the conventional cell."]}, "run_times": {"relaxation_and_ground_state": ["The learned potential PET-OMat, first guess at the structure, which DFT may not use (8 atoms): 10 s on 4 vCPUs (AMD EPYC).", "r²SCAN+U single point, 12 runs: from 11 s (8 atoms, 81 k-points, light settings) to 70 s (8 atoms, 275 k-points, spin-polarised) on 4 vCPUs (Intel Xeon), summing to 6.3 min.", "r²SCAN+U single point, 5 runs (spin-polarised): from 17 s (32 atoms, 25 k-points, light settings) to 42 s (16 atoms, 162 k-points) on 16 vCPUs (Intel Xeon), summing to 2.2 min.", "r²SCAN+U search for the lowest filling of the orbitals, 2 runs (8 atoms, 3×3×3 k-mesh, spin-polarised, light settings): 13 s to 2.1 min each on 4 vCPUs (Intel Xeon).", "r²SCAN+U relaxation (8 atoms, 81 k-points, spin-polarised, 9 steps): 38 s on 16 vCPUs (Intel Xeon).", "r²SCAN+U single point with band energies (8 atoms, 324 k-points, bands at 80 k-points, spin-polarised): 22 s on 16 vCPUs (Intel Xeon).", "r²SCAN+U single point with band energies, 2 runs (8 atoms, spin-polarised): 21 s (54 k-points, bands at 14 k-points) and 48 s (324 k-points, bands at 17 k-points) on 4 vCPUs (Intel Xeon).", "r²SCAN+U+SOC single point with band energies (8 atoms, 54 k-points, bands at 14 k-points): 68 s on 4 vCPUs (Intel Xeon).", "Together these used 96 vCPU-minutes."]}}